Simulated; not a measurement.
{"formula": "AuGa8", "space_group": "I4/mmm", "property": "Mössbauer parameters", "of": {"nucleus": "197Au"}, "method": {"name": "r²SCAN", "program": "dft", "known_error": "Those of linear gold(I) were 11 to 38% too small, and those of square-planar gold(III) up to 1.9 mm/s off, most of all where the measured one is near zero."}, "notes": ["Spin–orbit coupling is left out, which can move the gradients at and beside Au. In our tests it moved some heavy elements' by next to nothing, and Bi's in Bi₂Se₃ by over half.", "The line was fitted to shifts from −1.47 to +2.45 mm/s, so one outside that range may be further off."], "values": {"sites": {"Au": {"isomer_shift_mm_per_s": null, "quadrupole_splitting_mm_per_s": -0.1, "Vzz_1e21_V_per_m2": -0.96, "asymmetry": 0, "Vzz_axis": "along c"}}}, "structure": {"cell": {"a": 8.646, "c": 4.246}, "sites": [["Au", "2a", 0, 0, 0], ["Ga", "8h", 0.3364, 0.3364, 0], ["Ga", "8i", 0.3311, 0, 0]], "relaxed_in": "r²SCAN", "starting_structure": "a guess, made by putting other elements into a known structure and scaling its cell"}, "ground_state": {"method": "r²SCAN", "program": "dft", "energy_above_hull_meV_per_atom": 171, "magnetic_order": "none"}, "notes_on_the_results": {"notes": ["The parameters are for atoms at rest. Velocities are for the γ ray of 77.3 keV. The splitting has the sign of eQVzz, for the ground level's tabulated quadrupole moment Q of +547 mb (Stone, IAEA, INDC(NDS)-0833, 2021).", "At Au the isomer shift comes out as +2.61 mm/s.", "At Au, a coarser mesh of k-points changes the quadrupole splitting by 0.01 mm/s.", "By Löwdin's projections in the DFT code, Au's d orbitals hold 9.57 electrons, and dxy + dx²−y² − (dxz + dyz)/2 − dz² is 0.00, with z along the axis of Vzz. These counts move charge from anions to cations, so they compare only between sites with like neighbours, and to about 0.03 electron. A positive imbalance makes Vzz more positive, but uneven p orbitals, which aren't counted, often outweigh it.", "The isomer shift is against a source in Pt, from the density at the nucleus by a straight line that is fitted to the measured shifts of 12 sites. It misses those by nearly a fifth of their range, so the shift isn't given as a value."]}, "run_times": {"this_property": ["r²SCAN single point with electric field gradients (9 atoms, 2,560 k-points): 22 s on 4 vCPUs (AMD EPYC).", "r²SCAN single point with electric field gradients on a coarser k-mesh as a check (9 atoms, 1,215 k-points): 26 s on 4 vCPUs (Intel Xeon).", "r²SCAN single point (9 atoms, 648 k-points): 22 s on 4 vCPUs (AMD EPYC).", "Together these used 4.7 vCPU-minutes."]}}